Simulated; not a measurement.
{"formula": "FeGeF6", "space_group": "P-1", "property": "lattice thermal conductivity", "of": {"temperature_K": 600}, "method": {"name": "the phonons' Boltzmann equation with three-phonon, four-phonon and isotope scattering but none by spins, and wave-like tunnelling between branches, on forces from r²SCAN+U", "program": "The DFT code, phono3py 4.13 and FourPhonon 1.3, with our own scripts for the force constants", "known_error": "In our test of r²SCAN near 300 K on 7 crystals with such strongly damped phonons, it was typically a factor of 1.4 from the measured value, and mostly too low. None of those was a metal or a magnet, or held hydrogen."}, "notes": ["The crystal is taken as perfectly ordered, and any mixing of its elements on one kind of site, as in a solid solution, would usually lower the conductivity, and greatly if their masses differ widely.", "The conductivity is a mean over directions, for the perfect lattice as it is at 0 K, whether or not that survives to this temperature.", "The force constants were fitted to the forces in 86 randomly displaced supercells, with Born charges found by perturbation theory with PBEsol+U, on the crystal as relaxed in that, with a U of 3.5 eV on Fe.", "The forces are those of the antiferromagnetic state that was calculated, at 0 K. Heat that the spins carry is left out, and so is their scattering of phonons. That scattering would lower the lattice's part, above all where the spins are disordered. In our test at 300 K, MnF₂, MnO and MnTe, and NiO and Fe₂O₃ with a U, came out at 0.7 to 1.4 times their measured conductivities, but Cr₂O₃ at 3.4 times.", "The strongest bonds set the cubic forces' share, which says little of a loosely held atom.", "The carriers' medians are weighted by the heat that each mode carries, and that of the free path needn't be the product of the other two. These medians follow whichever modes still carry the heat, so more scattering can raise them.", "Branches are counted from the lowest at each wavevector.", "The phonons' mesh has 1,331 wavevectors, and a listed mode's share of the heat is that of all its equivalent wavevectors together. The modes nearest Γ also stand for the longer waves that the mesh misses, so their shares, and those of the lowest frequencies, depend on the mesh. The four-phonon rates are sampled at random, so the lifetime and share of a mode that is scattered mostly that way can be far off.", "Tunnelling between branches is in the conductivity, and is left out of the shares of the heat and of the medians.", "An element's sites are numbered in the order in which the structure lists them.", "The heat capacity and the diffusivity too are the vibrations' alone.", "Wavevectors q are in the reciprocal axes of the conventional cell.", "The remaining notes are on the crystal's structure and ground state.", "In our tests on five chlorides and bromides, the gap in r²SCAN with a U was up to 1.5 eV too narrow. We have tested no fluoride, whose gap may be several eV too narrow.", "r²SCAN+U can choose the wrong magnetic order, or give one to a crystal that really has none.", "With a U, an order of the d orbitals can distort a crystal far more than it really does."], "caution": "Some of these results are doubtful; see the notes after them.", "structure": {"cell": {"a": 4.933, "b": 5.004, "c": 5.334, "alpha": 63.06, "beta": 62.73, "gamma": 60.84}, "sites": [["Fe", "1a", 0, 0, 0], ["Ge", "1h", 0.5, 0.5, 0.5], ["F", "2i", 0.1412, 0.3972, 0.7351], ["F", "2i", 0.2658, 0.8509, 0.2712], ["F", "2i", 0.4033, 0.7312, 0.7262]], "relaxed_in": "r²SCAN+U (U = 2.5 eV on Fe)", "starting_structure": "a calculated one, made by putting other elements into a structure from the Materials Project or the Crystallography Open Database and relaxing it with the learned potential PET-OMat"}, "values": {"conductivity_W_per_m_K": 2.3, "conductivity_by_axis_W_per_m_K": {"a": 2.2, "b": 2.2, "c": 2.5}, "principal_conductivities_W_per_m_K": [2.1, 2.2, 2.6], "isotopically_pure_conductivity_W_per_m_K": 2.3, "conductivity_in_100_nm_grains_W_per_m_K": 2.1, "conductivity_by_axis_within_one_100_nm_grain_W_per_m_K": {"a": 2.1, "b": 2.0, "c": 2.3}, "frequency_below_which_heat_is_carried_in_100_nm_grains_cm-1": {"50%": 66, "90%": 382}, "percent_of_heat_by_the_lowest_three_branches_in_100_nm_grains": 75, "lattice_thermal_diffusivity_mm2_per_s": 0.73, "isochoric_heat_capacity_MJ_per_m3_K": 3.2, "heat_carriers": {"median_free_path_nm": 5.7, "median_speed_km_per_s": 2.7, "median_lifetime_ps": 2.0, "percent_of_heat_capacity_that_carries_half_the_heat": 2.0}, "frequency_below_which_heat_is_carried_cm-1": {"50%": 63, "90%": 360}, "percent_of_heat_by_frequency_cm-1": {"0 to 100": 76, "100 to 200": 8, "200 to 300": 3, "300 to 400": 4, "400 to 500": 3, "500 to 600": 3, "over 600": 2}, "percent_of_heat_by_branch": {"1": 33, "2": 29, "3": 16, "4": 1, "5": 2, "6": 2, "7 to 24": 18}, "modes_that_carry_the_most_heat": [{"branch": 3, "at": "q = (0, 0, 1/11)", "equivalent_wavevectors": 2, "frequency_cm-1": 31, "speed_km_per_s": 4.6, "lifetime_ps": 11, "percent_of_heat": 1.4}, {"branch": 2, "at": "q = (0, 1/11, 0)", "equivalent_wavevectors": 2, "frequency_cm-1": 23, "speed_km_per_s": 3.9, "lifetime_ps": 12, "percent_of_heat": 1.2}, {"branch": 1, "at": "q = (1/11, 1/11, 1/11)", "equivalent_wavevectors": 2, "frequency_cm-1": 22, "speed_km_per_s": 3.5, "lifetime_ps": 13, "percent_of_heat": 1.1}, {"branch": 3, "at": "q = (1/11, 0, 0)", "equivalent_wavevectors": 2, "frequency_cm-1": 28, "speed_km_per_s": 4.7, "lifetime_ps": 7.4, "percent_of_heat": 1.1}, {"branch": 1, "at": "q = (0, 1/11, 0)", "equivalent_wavevectors": 2, "frequency_cm-1": 20, "speed_km_per_s": 4.2, "lifetime_ps": 8.8, "percent_of_heat": 1.1}, {"branch": 2, "at": "q = (1/11, 0, 0)", "equivalent_wavevectors": 2, "frequency_cm-1": 26, "speed_km_per_s": 3.9, "lifetime_ps": 9.6, "percent_of_heat": 1.0}, {"branch": 3, "at": "q = (1/11, 1/11, 1/11)", "equivalent_wavevectors": 2, "frequency_cm-1": 28, "speed_km_per_s": 4.7, "lifetime_ps": 6.4, "percent_of_heat": 0.9}, {"branch": 1, "at": "q = (0, 1/11, 1/11)", "equivalent_wavevectors": 2, "frequency_cm-1": 14, "speed_km_per_s": 2.4, "lifetime_ps": 24, "percent_of_heat": 0.8}], "heat_capacity_weighted_anharmonic_linewidth_percent_of_frequency": 7.6, "cubic_forces_at_classical_thermal_displacements_percent_of_harmonic": 24, "four_phonon_percent_of_heat_carrying_phonons_scattering": 26, "tunnelling_percent_of_conductivity": 25}, "ground_state": {"method": "r²SCAN+U", "program": "dft", "energy_above_hull_meV_per_atom": 0, "magnetic_order": "antiferromagnetic"}, "notes_on_the_results": {"notes": ["Those differ slightly, which adds to the error of any difference between the runs, and can by itself fail a check.", "The direction of the lowest principal value lies 18° from the normal to a and c.", "The conductivity would be 28% higher without four-phonon scattering, and unchanged in the relaxation-time approximation.", "Our own correction for the longest sound waves, which phono3py's mesh samples poorly, gives 6% of the conductivity.", "The grains' walls are taken to scatter every phonon. The conductivity in grains includes 0.58 W/(m K) of tunnelling, which was calculated again with the walls' scattering added to the modes' widths. The values by axis within one grain include tunnelling.", "Tunnelling isn't calculated again for the mean values without four-phonon scattering and with one isotope of each element, but is held at 0.57 W/(m K).", "By the fitted force constants, the lowest optical mode at Γ is 111 cm⁻¹, with 100% of its kinetic energy on F (41% on F2 and 41% on F3); and the lowest mode of the waves that double the cell, at q = (0, 1/2, 1/2), is 62 cm⁻¹, with 41% of its kinetic energy on F (19% on F1 and 16% on F2), 33% on Ge and 27% on Fe. A mode can be low because its atoms are heavy, so these shares needn't show which atom is held most loosely.", "At 600 K its phonons are strongly damped. Heat then also shifts their frequencies, which is left out, and can change the value by a third or more.", "A separate calculation of its harmonic spectrum, by frozen waves, found no imaginary mode at its own wavevectors.", "The remaining notes are on the crystal's structure and ground state.", "The crystal's relaxation began in space group R-3 with 8 atoms in the primitive cell, and didn't keep that symmetry."]}, "run_times": {"this_property": ["Drawing of randomly displaced supercells: 2 s on 4 vCPUs (AMD EPYC).", "r²SCAN+U single point, 81 runs (spin-polarised): from 26 s (48 atoms, 2×2×2 k-mesh) to 4.0 min (80 atoms, 2×2×2 k-mesh) on 16 vCPUs (AMD EPYC), summing to 2.1 h.", "r²SCAN+U single point, 8 runs (spin-polarised): from 6.9 min (48 atoms, 6 k-points) to 31 min (64 atoms, 2×2×2 k-mesh) on 16 vCPUs (AMD EPYC), summing to 3.0 h.", "r²SCAN+U single point (80 atoms, 2×2×2 k-mesh, spin-polarised): 30 min on 32 vCPUs (AMD EPYC).", "r²SCAN+U single point, with its SCF unconverged (80 atoms, 2×2×2 k-mesh, spin-polarised): 11 min on 16 vCPUs (AMD EPYC).", "PBEsol+U single point, 4 runs (16 atoms, spin-polarised): from 9 s (24 k-points, light settings) to 19 s (60 k-points) on 4 vCPUs (AMD EPYC), summing to 50 s.", "PBEsol+U single point (16 atoms, 200 k-points, spin-polarised): 17 s on 16 vCPUs (AMD EPYC).", "PBEsol+U search for the lowest filling of the orbitals, 2 runs (16 atoms, 18 k-points, spin-polarised, light settings): 14 to 24 s each on 4 vCPUs (AMD EPYC).", "PBEsol+U relaxation (16 atoms, 60 k-points, spin-polarised, 8 steps): 18 s on 16 vCPUs (AMD EPYC).", "PBEsol+U single point with band energies, 2 runs (16 atoms, 200 k-points, spin-polarised): 16 s (bands at 7 k-points) and 22 s (bands at 132 k-points) on 16 vCPUs (AMD EPYC).", "PBEsol+U DFPT permittivity and Born charges with their ground state (16 atoms, 72 k-points, further k-points of its own for the field's response, spin-polarised): 67 s on 16 vCPUs (AMD EPYC).", "phono3py and FourPhonon, phonon Boltzmann transport with three-phonon scattering and randomly sampled four-phonon processes, after a fit of force constants to given forces (8 atoms, 1,331 three-phonon q-points): 12 min on 16 vCPUs (AMD EPYC).", "Together these used 103 vCPU-hours."]}}